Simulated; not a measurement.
{"formula": "Ba2Mg3F10", "space_group": "C2/m", "property": "point defect", "of": {"defect": "interstitial Ba"}, "method": {"name": "r²SCAN supercell at one k-point, searched from several starting structures in PBEsol, corrected for its size, and set against HSE06's band edges", "program": "VASP 6.6.1, with our DFT code for the band edges and the permittivity, and pydefect 0.10.1 for the correction", "known_error": "This sort of defect wasn't checked systematically, but donors' levels deeper than 0.1 eV were 0.4 eV from measured ones on average, and anion vacancies' 0.6 eV; formation energies were 0.5 eV off for Schottky and Frenkel pairs, nearly all in halides, and a like calculation of neutral oxygen vacancies was 0.8 eV off."}, "notes": ["Charges from +2 to −2 were calculated, in a supercell of 60 atoms whose images lie 9.7 Å apart. There, at one mean-value k-point, away from Γ, VASP relaxed 13 defect structures with PBEsol, and then, with r²SCAN, the best at each charge that the defect held. A relaxation stops, often at its first step in the second functional, once it is predicted to gain under 4 meV more in the first or 8 meV in the second, and that gain is counted. One that runs out of steps may have up to 50 meV left. The size correction (after Kumagai and Oba) uses a static permittivity of 8.7 to 11.4 by axis.", "Only its likeliest places were calculated, so a lower one may have been missed. Only the nearest neighbours are listed, so longer bonds may be left out.", "The remaining notes are on the crystal's structure and ground state.", "The gap of a halide in r²SCAN is typically 25 to 35% too narrow, by our tests."], "caution": "Some of these results are doubtful; see the notes after them.", "structure": {"cell": {"a": 18.487, "b": 5.931, "c": 7.783, "beta": 112}, "sites": [["Ba", "4i", 0.1143, 0, 0.7203], ["Ba", "4i", 0.2172, 0, 0.3154], ["Mg", "4g", 0, 0.2465, 0], ["Mg", "4i", 0.3227, 0, 0.984], ["Mg", "4i", 0.4262, 0, 0.5456], ["F", "4e", 0.25, 0.25, 0], ["F", "4h", 0, 0.2805, 0.5], ["F", "4i", 0.0168, 0, 0.1801], ["F", "4i", 0.2634, 0, 0.7195], ["F", "4i", 0.3664, 0, 0.2566], ["F", "4i", 0.4781, 0, 0.8179], ["F", "8j", 0.1107, 0.2473, 0.0263], ["F", "8j", 0.148, 0.262, 0.4736]], "relaxed_in": "r²SCAN", "starting_structure": "a calculated one from the Materials Project"}, "values": {"stable_charges": null, "transition_levels": null, "formation_energy_with_fermi_level_at_valence_band_top_eV": null, "formation_energy_with_fermi_level_in_mid_gap_eV": null}, "ground_state": {"method": "r²SCAN", "program": "our DFT code", "energy_above_hull_meV_per_atom": 0, "magnetic_order": "none"}, "notes_on_the_results": {"notes": ["The band edges are HSE06's, by our DFT code, 9.5 eV apart. Aligned by the mean electrostatic potential, HSE06's valence-band top lies 1.08 eV below r²SCAN's, and its conduction-band bottom 0.26 eV above r²SCAN's, whose gap is 8.15 eV with the supercell's settings. Unless it is said below, a deep level stays put while those edges move, so its depth changes by that edge's shift.", "The defect's levels aren't settled, since at a charge of +1 and −2 the whole cell rearranged. Started from the same rearrangement, the perfect supercell gains nothing that matters in PBEsol, so the rearrangement is the defect's own, and reaches too far for this cell.", "The study goes on without counting those runs of the defect, so none of the numbers below is settled. As the Fermi level rises through the gap, the defect's charge goes from +2 to 0, then −1. (+2/0) lies 7.45 eV above the valence-band top and 2.03 eV below the conduction-band bottom. It takes more than one electron at once (negative U), and there the charge +1 lies 0.81 eV higher. (0/−1) lies 8.95 eV above the valence-band top and 0.54 eV below the conduction-band bottom.", "At a charge of +2, it has 6 F at 2.39 to 2.79 Å, and one F atom has moved 1.1 Å away from it. At a charge of 0, it has 9 F at 2.40 to 2.86 Å, and one F atom has moved 4.0 Å off its site. At a charge of −1, with one unpaired electron and 66% of the atoms' spin on two Ba, it has 9 F at 2.46 to 2.95 Å, and one F atom has moved 4.0 Å off its site.", "Formation energy, not settled: 1.81 eV with the Fermi level in mid-gap (−7.67 eV at the valence-band top and 6.69 eV at the conduction-band bottom), under the conditions of growth that favour the defect most, with a chemical potential, counted from the element at 0 K, of −0.98 eV for Ba, in equilibrium with elemental Mg and solid BaF₂ from the Materials Project. Under the conditions that favour it least, it costs 9.48 eV more. Where the energy is below zero, the defect would form until it had moved the Fermi level.", "At a charge of −1 the defect can capture a hole from the valence-band top, which frees 8.95 eV. Its luminescence isn't settled, since its levels aren't, so these numbers are only for information. The atoms then move, by 3.4 amu^½ Å in mass-weighted distance, and give 1.46 eV to phonons, so the emission peaks at 7.49 eV. Of that relaxation, 0.68 eV is the correction for the cell's size, mostly for the ions' polarisation beyond it. The motion and its forces are only those within the cell. By the forces that set off that motion, the phonons' mean energy is 41 meV, and so the Huang–Rhys factor is 36. That makes the band 0.57 eV wide at half its height in the cold, and 0.71 eV at 300 K. The two states' parabolas cross 9.6 eV up, which is the classical barrier to capture without light. Any error in HSE06's gap passes into these energies.", "At a charge of +1, 0 and −2 at least one starting structure didn't settle, or rearranged the whole cell, and is left out. At a charge of −1 the defect has more electrons than its kind usually holds. The extra electrons may be trapped on the host's atoms beside it, and no run shows whether they would be lower if trapped far away. Not every starting structure settled in the search for a distortion that traps an electron at a charge of +2, so a lower state at a charge of +1 may have been missed.", "These further numbers aren't settled. States at a charge of +1 and −2 aren't counted, since the whole cell rearranged. If they are counted, then by r²SCAN's own states, at +2, +1, 0, −1 and −2, the uncounted state at a charge of +1 misses being stable by 0.45 eV, and the uncounted state at a charge of −2 misses being stable by 1.73 eV."]}, "run_times": {"this_property": ["Our DFT code, r²SCAN single point (30 atoms, 24 k-points): 8 s on 16 vCPUs (Intel Xeon).", "Our DFT code, HSE06 single point with band energies (30 atoms, 16 k-points, bands at 1 k-point): 2.1 min on 16 vCPUs (AMD EPYC).", "Our DFT code, r²SCAN single point with band energies (30 atoms, 48 k-points, bands at 4 k-points): 13 s on 16 vCPUs (AMD EPYC).", "Our DFT code, r²SCAN DFPT Γ-point phonons, permittivity and Born charges with their ground state (30 atoms, 24 k-points, further k-points of its own for the field's response): 5 s on one H100 GPU.", "pydefect, finite-size charge corrections, 22 runs: 2 to 6 s each on 4 vCPUs, summing to 67 s.", "Its runs, timed or not, include those on the perfect crystal, and any on an element, but not those behind its hull of competing phases."]}}